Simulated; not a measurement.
{"formula": "Ti2PdC", "space_group": "P6_3/mmc", "property": "optical response and colour of a metal", "method": {"name": "r²SCAN", "program": "dft", "known_error": "In our tests on 21 metals, its reflectance near 633 nm missed the measured one by 4 percentage points in the median, but by 19 to 28 in copper, TiN and AuAl₂, and in an earlier test by 38 in VN."}, "notes": ["The spectrum is that of independent particles, without local fields or spin–orbit coupling. The free electrons' damping isn't calculated, but taken as 0.1 eV. The transitions between bands are smeared by 0.1 eV, and their lifetimes, which would smooth peaks and dips, are left out.", "A reflectance is a flat surface's at normal incidence, and the colour is that of its mirror reflection in daylight. They and ε are means over polarisations. The film is free-standing and has that mean ε, and the sunlight is AM1.5G. The sphere is far smaller than the wavelength, and a value for a range is a mean over photon energy. The dip is the lowest clear local minimum from 390 to 750 nm, and its place is only rough.", "The lowest plasmon is taken as the first energy at which ε₁ rises through zero with an ε₂ under 2, or under 5 if that zero is sharp. The strongest peak of energy loss can lie far higher. Over 8 eV ε₁ often grazes zero, so the plasmon can be many eV wide, and another zero could have counted. Its energy hasn't been tested against measurement."], "structure": {"cell": {"a": 3.018, "c": 13.258}, "sites": [["Ti", "4f", "1/3", "2/3", 0.5901], ["Pd", "2c", "1/3", "2/3", 0.25], ["C", "2a", 0, 0, 0]], "relaxed_in": "r²SCAN", "starting_structure": "a calculated one, made by putting other elements into a structure from the Materials Project or the Crystallography Open Database and relaxing it with the learned potential PET-OMat"}, "values": {"unscreened_plasma_energy_of_free_electrons_eV": 3.94, "least_unscreened_plasma_energy_over_polarisations_eV": 3.79, "polarisation_of_plasmon_and_onset": "none, as they are those of the mean ε", "lowest_plasmon_eV": 10.85, "interband_onset_eV": null, "reflectance_percent": {"450 nm": 44, "550 nm": 45, "633 nm": 42, "650 nm": 42}, "permittivity_at_633_nm": {"ε1": 4.6, "ε2": 14}, "dip_in_reflectance": {"wavelength_nm": 640, "reflectance_percent": 42}, "interband_ε2": {"0.5 eV": 70, "0.75 eV": 48, "1 eV": 31, "1.25 eV": 19, "1.5 eV": 21, "2 eV": 14, "3 eV": 19, "5 eV": 13}, "colour_CIELAB": {"L*": 73, "a*": -2, "b*": 0, "C*": 2}, "sunlight_absorbed_by_an_opaque_piece_percent": 46, "daylight_through_a_10_nm_film_percent": 28, "width_of_hyperbolic_range_eV": 0.0, "absorption_of_a_small_sphere_in_water_um2_per_um3": {"400 to 700 nm": 12, "700 to 1350 nm": 6.8}, "mean_interband_ε2_from_800_to_2500_nm": 35}, "ground_state": {"method": "r²SCAN", "program": "dft", "energy_above_hull_meV_per_atom": 46, "magnetic_order": "none"}, "notes_on_the_results": {"notes": ["The free electrons' plasma energy is 3.94 eV (4.0 across c and 3.8 along c). The mean ε₁ first rises through zero at 1.37 eV, but with an ε₂ of 18 that is too damped to count as a plasmon. The lowest zero that is sharp, or has little loss, is the plasmon at 10.85 eV.", "Up to 8 eV, the mean ε₂ of the transitions between bands has a local peak of 19 at 3.1 eV. It is already over 1 at 0.3 eV, the lowest energy that is looked at, so no onset is given. A clear window, in which it stays under 1 just above the plasmon, is looked for only where the plasmon lies under 5 eV.", "At 633 nm, by axis, ε is 5.0 + 16i across c and 3.8 + 8.4i along c. Depending on the polarisation, it reflects 46% across c and 33% along c, a contrast of 13 points.", "Between 0.5 and 5 eV, a small sphere of it in water absorbs with its most prominent peak at 1.80 eV, where its cross-section for each volume is 14 μm² per μm³ and ε is 0.46 + 8.8i for the polarisation that absorbs most. By 5 eV that cross-section has risen further, to 45. The sphere's plasmon needs ε₁ near −3.5 and a small ε₂.", "From 3.18 eV to 4.32 eV, ε₁ is negative for one polarisation and positive for another, and that is the widest of several such stretches. But to count as hyperbolic it has to be larger in size than ε₂ in both, and no such range is 0.05 eV wide. Within that stretch it comes nearest at 3.64 eV, where ε is −5.0 + 13i across c and 8.0 + 15i along c."]}, "run_times": {"this_property": ["r²SCAN single point with independent-particle optics (8 atoms, 784 k-points, 112 bands, k·p interpolation between the k-points): 74 s on 4 vCPUs (AMD EPYC)."]}}